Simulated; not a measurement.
{"reaction": "Zr(NMe2)4(OMe2) → Zr(NMe2)4 + Me2O", "what": "Loss of OMe2 from (dimethyl ether)tetrakis(dimethylamido)zirconium as a neutral molecule, in the gas", "ligands": {"NMe2": "dimethylamido", "OMe2": "dimethyl ether"}, "about": "Each species is calculated as one uncharged molecule in vacuum, in its lowest form found, whatever its form in a real solid, liquid or vapour. Molecules are chosen to fill series, and some have never been made.", "series": ["Loss of OMe2 from M(NMe2)4(OMe2) as a neutral molecule, in the gas", "Loss of L from Zr(NMe2)4L as a neutral molecule, in the gas", "Loss of OMe2 from Zr(OMe2)Z4 as a neutral molecule, in the gas"], "method": {"program": "The DFT code, in Gaussian basis sets, with all electrons and scalar relativity (X2C).", "structures": "Shapes, conformers and spins were searched with the learned potential OrbMol-v2. The lowest few of each spin were then relaxed in PBE0-D3(BJ), which also gave the harmonic vibrations. That used x2c-TZVPPall on C and H, and the energies' basis on other atoms.", "energies": "Single points on those structures, each with a search for lower electronic states, in x2c-TZVPPall (quadruple zeta from K on) with added diffuse functions, and with no counterpoise correction. Open shells are unrestricted, and so is a singlet where that lowers it. Each species has the spin that is lowest in ωB97M-V, which is the main method. ωB97M(2) is a double hybrid.", "CCSD(T)": "On restricted Hartree–Fock orbitals, in x2c-TZVPPall, plus MP2's change on going to x2c-QZVPPall with added diffuse functions. Hf to Hg instead have cc-pwCVTZ-PP and cc-pwCVQZ-PP, with core potentials. The valence is correlated, with any shells just under it, and the rest is frozen. It isn't extrapolated to a complete basis.", "thermal_terms": "An ideal gas at 1 bar, of rigid rotors with PBE0-D3(BJ)'s unscaled harmonic vibrations. The entropy of modes under about 100 cm⁻¹ is damped by Grimme's formula. Only one conformer counts, so entropies and free energies of floppy molecules are rough. All the methods share these terms, and the spin–orbit shift.", "charges_and_bond_orders": "Intrinsic charges and spin populations come from the DFT code's own form of intrinsic atomic orbitals, and bond orders are Wiberg–Mayer indices in similar orbitals.", "spin_orbit_coupling": "Its shift is that of self-consistent two-component PBE0, in a triple-zeta basis with spin–orbit core potentials on heavy atoms. A light degenerate radical has its first-order lowering instead, and a free F, Cl or Br atom has its hydride's shift plus that lowering (an atom's from the DFT code's built-in PBE atom)."}, "check_against_measurements": "This reaction counts as unchecked, as the check had too few cases like it. On 25 measured binding enthalpies of neutral ligands (mostly CO on transition metals, and amines and ethers on group 13), ωB97M-V is off by a mean of 13 kJ/mol (12%), and misses the marks that were set beforehand.", "check_of_the_search": "Of 139 random reactions that were searched again, with 2.5 times the effort and other random starts, 0 of 263 species and 2 of 32 saddles came out over 4 kJ/mol lower. The largest fall in a barrier was 41 kJ/mol (13%). The reaction enthalpies moved by a mean of 0.1 kJ/mol (0.04%). That leaves out 1 whose repeat hadn't ended.", "products_less_reactants": {"enthalpy_at_298_K_kJ_per_mol": {"ωB97M-V": 47.6, "PBE0-D3(BJ)": 37.7, "r²SCAN-D4": 40.2, "ωB97M(2)": 45.1, "CCSD(T)": 48.1}, "agreement": "The 5 values agree on its sign. They span 10 kJ/mol, or 22% of ωB97M-V's.", "its_parts_kJ_per_mol": {"ωB97M-V electronic energy": 53.3, "spin–orbit shift": 0.0, "PBE0-D3(BJ) zero-point energy": -6.2, "heating to 298 K": 0.5}, "PBE0-D3(BJ)_entropy_at_298_K_J_per_mol_K": 176, "ωB97M-V_Gibbs_energy_at_1_bar_kJ_per_mol": {"298 K": -5, "500 K": -41, "700 K": -75}, "D3(BJ)_dispersion's_part_of_PBE0's_value_kJ_per_mol": 30.1}, "the_broken_bond_in_PBE0-D3(BJ)": {"ligand": "OMe2", "distances_Å": {"Zr–O": 2.528}, "bond_order": 0.16, "relaxed_force_constant_N_per_m": 35, "ligand's_intrinsic_charge_e": 0.09, "ligand's_Bader_charge_e": 0.0, "electronic_energy_to_part_the_unrelaxed_fragments_kJ_per_mol": 70, "their_relaxation_afterwards_kJ_per_mol": {"the rest": -25, "the ligand": -1}}, "ceilings_on_the_rate": {"method": "A rough ceiling, as no path was searched: the equilibrium constant, times the rate at which the two products would rejoin if every collision of hard spheres 5 Å across did so, and at most kT/h. A barrier to rejoining, a change of spin or the need to line up makes the real rate lower, perhaps by powers of ten. It's the forward rate alone, in the high-pressure limit, so a small molecule at a reactor's pressure can be far slower, and a surface far faster. The rates aren't checked against measurements, and an error of 10 kJ/mol changes one 8-fold at 300 °C. The methods share their entropies, whose error can be tenfold too, and isn't in the spread.", "200 °C": "In every method it's at the cap that kT/h sets, 10^13.0 per s, so the energies don't limit it.", "300 °C": "In every method it's at the cap that kT/h sets, 10^13.1 per s, so the energies don't limit it.", "400 °C": "In every method it's at the cap that kT/h sets, 10^13.1 per s, so the energies don't limit it."}, "species": [{"species": "Zr(NMe2)4(OMe2)", "name": "(dimethyl ether)tetrakis(dimethylamido)zirconium", "formula": "C10H30N4OZr", "spin": "singlet", "starts_relaxed": {"by the learned potential": 56, "by DFT, until clearly higher": 2}, "in_PBE0-D3(BJ)": {"bonds_to_the_centre": [{"ligand": "NMe2", "count": 2, "distances_Å": {"Zr–N": 2.064}, "bond_order": 0.9, "relaxed_force_constant_N_per_m": 258, "ligand's_intrinsic_charge_e": -0.36}, {"ligand": "NMe2", "count": 2, "distances_Å": {"Zr–N": 2.076}, "bond_order": 0.89, "relaxed_force_constant_N_per_m": 248, "ligand's_intrinsic_charge_e": -0.38}, {"ligand": "OMe2", "count": 1, "distances_Å": {"Zr–O": 2.528}, "bond_order": 0.16, "relaxed_force_constant_N_per_m": 35, "ligand's_intrinsic_charge_e": 0.09}], "angles_degrees": {"N–Zr–N": [95, 99, 117, 118, 120], "N–Zr–O": [82, 84, 178]}, "centre's_charge_e": {"intrinsic": 1.39, "Bader": 2.43}, "dipole_moment_D": 3.17, "highest_filled_level_eV": -5.19, "orbital_gap_eV": 4.84, "zero_point_energy_kJ_per_mol": 1066.9, "entropy_at_298_K_J_per_mol_K": 713, "strongest_harmonic_infrared_bands_[cm⁻¹,km/mol]": [[985, 560], [1281, 210], [2941, 374], [2950, 758], [2977, 379]], "atoms_Å": "Zr 0.000 0.000 0.000; C -2.335 -1.504 -1.138; N -1.938 -0.195 -0.683; C -3.008 0.752 -0.803; H -3.181 -1.904 -0.558; H -1.511 -2.219 -1.043; H -2.640 -1.499 -2.196; H -3.891 0.455 -0.213; H -3.351 0.859 -1.845; H -2.689 1.735 -0.454; C 2.106 -1.438 -1.852; N 1.017 -0.507 -1.737; C 0.551 -0.076 -3.029; H 1.819 -2.342 -2.411; H 2.459 -1.758 -0.868; H 2.971 -1.005 -2.381; H -0.317 0.581 -2.930; H 0.245 -0.924 -3.661; H 1.326 0.474 -3.586; C -0.714 2.498 1.684; N -0.182 2.005 0.443; C 0.011 3.051 -0.523; H -0.042 3.228 2.164; H -1.684 3.002 1.548; H -0.867 1.682 2.396; H -0.927 3.580 -0.755; H 0.727 3.813 -0.174; H 0.400 2.648 -1.463; C 0.879 -2.379 1.868; N -0.073 -1.342 1.582; C -1.235 -1.441 2.426; H 1.235 -2.344 2.912; H 0.454 -3.384 1.718; H 1.760 -2.295 1.227; H -1.724 -2.423 2.341; H -1.978 -0.686 2.155; H -0.985 -1.299 3.490; C 3.169 1.174 0.072; O 2.359 0.315 0.852; C 2.463 0.627 2.228; H 3.015 0.907 -0.970; H 4.221 1.049 0.344; H 2.874 2.217 0.227; H 3.493 0.485 2.569; H 1.793 -0.041 2.764; H 2.161 1.664 2.406"}}, {"species": "Zr(NMe2)4", "name": "tetrakis(dimethylamido)zirconium (TDMAZ)", "formula": "C8H24N4Zr", "spin": "singlet", "starts_relaxed": {"by the learned potential": 32, "by DFT, until clearly higher": 2}, "in_PBE0-D3(BJ)": {"bonds_to_the_centre": [{"ligand": "NMe2", "count": 4, "distances_Å": {"Zr–N": 2.047}, "bond_order": 0.94, "relaxed_force_constant_N_per_m": 269, "ligand's_intrinsic_charge_e": -0.34}], "angles_degrees": {"N–Zr–N": [108, 109, 110, 111]}, "centre's_charge_e": {"intrinsic": 1.39, "Bader": 2.39}, "dipole_moment_D": 0.2, "highest_filled_level_eV": -5.68, "orbital_gap_eV": 5.37, "zero_point_energy_kJ_per_mol": 851.0, "entropy_at_298_K_J_per_mol_K": 625, "strongest_harmonic_infrared_bands_[cm⁻¹,km/mol]": [[541, 218], [984, 569], [1287, 212], [2960, 1021], [2992, 412]], "atoms_Å": "Zr 0.000 0.000 0.000; C -2.975 0.766 -0.880; N -1.595 0.504 -1.180; C -1.305 0.581 -2.590; H -3.282 1.771 -1.206; H -3.647 0.049 -1.376; H -3.153 0.695 0.195; H -1.902 -0.133 -3.176; H -0.250 0.349 -2.787; H -1.496 1.584 -3.000; C 2.268 -2.052 -0.642; N 0.865 -1.734 -0.676; C 0.091 -2.760 -1.329; H 2.686 -2.181 -1.652; H 2.837 -1.256 -0.154; H 2.462 -2.985 -0.092; H -0.968 -2.485 -1.364; H 0.164 -3.724 -0.803; H 0.422 -2.931 -2.364; C 2.409 1.508 1.038; N 1.392 1.513 0.017; C 1.496 2.656 -0.850; H 2.286 0.649 1.708; H 2.371 2.412 1.664; H 3.422 1.449 0.613; H 0.708 2.642 -1.607; H 1.401 3.602 -0.295; H 2.463 2.687 -1.374; C -1.067 0.834 2.648; N -0.641 -0.333 1.916; C -0.687 -1.531 2.709; H -0.995 1.735 2.028; H -2.113 0.753 2.982; H -0.451 1.009 3.543; H -0.350 -2.388 2.124; H -0.043 -1.458 3.599; H -1.704 -1.745 3.067"}}, {"species": "Me2O", "name": "dimethyl ether", "formula": "C2H6O", "smiles": "COC", "spin": "singlet"}], "run_times": ["search over shapes, conformers and spins, with the learned potential OrbMol-v2, 3 runs (9 to 46 atoms): 13 to 1,060 s each on 4 vCPUs (AMD EPYC).", "PBE0-D3(BJ) relaxations and vibrations, in the DFT code, 2 runs (37 to 46 atoms): 526 to 867 s each on 16 vCPUs (AMD EPYC).", "single points in four functionals, with PBE0's charges and bond orders, in the DFT code, 2 runs (37 to 46 atoms): 180 to 443 s each on 16 vCPUs (AMD EPYC).", "PBE0-D3(BJ) relaxations and vibrations, in the DFT code (9 atoms): 11 s on 4 vCPUs (AMD EPYC).", "single points in four functionals, with PBE0's charges and bond orders, in the DFT code (9 atoms): 22 s on 4 vCPUs (AMD EPYC).", "PBE0 single points without and with spin–orbit coupling, in the DFT code, 2 runs (37 to 46 atoms): 14 to 51 s each on 16 vCPUs (AMD EPYC).", "CCSD(T) in a triple-zeta basis, and MP2 in a quadruple-zeta one, in the DFT code, 2 runs (37 to 46 atoms): 71 to 270 s each on one H200.", "PBE0 single points without and with spin–orbit coupling, in the DFT code (9 atoms): 4 s on 4 vCPUs (AMD EPYC).", "CCSD(T) in a triple-zeta basis, and MP2 in a quadruple-zeta one, in the DFT code (9 atoms): 9 s on 8 vCPUs (AMD EPYC).", "PBE0-D3(BJ) single points of the two unrelaxed fragments, in the DFT code (37 atoms): 28 s on 16 vCPUs (AMD EPYC)."]}